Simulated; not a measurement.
{"material": "TiPdGe on β-Ga₂O₃(100)", "family": "contacts to zinc oxide and gallium oxide", "design": {"semiconductor": "beta-Ga2O3", "face": "(100)", "contact": "TiPdGe"}, "name": "TiPdGe on β-Ga₂O₃(100)", "semiconductor": "beta-Ga2O3", "semiconductor_face": "(100)", "contact": "TiPdGe", "contact_structure": "relaxed from COD 8102974", "contact_space_group": "P-62m", "spin": "none, so any magnetic order is left out", "terminating_element": null, "segregated_element": null, "method": "Periodic cells of alternating semiconductor and contact, each with two interfaces and its own orientation of the contact, which takes the strain. The learned potential PET-MAD chose each cell's endings and arrangement. The DFT code then relaxed all but the semiconductor's middle in r²SCAN (PAW, 480 eV). A barrier joins r²SCAN's Fermi level to the bulk's HSE06 band edges through the electrostatic potential in that middle. It and the interface energy are means of the cell's two interfaces. The interface energy is against the bulk semiconductor and the strained contact, whose strain energy is the learned potential's, at the chemical potentials given, which are in the middle of any range that is left free, and against the pure element for any added atoms. That with no reservoir has each cell at the potentials that favour it least, of those that the two crystals allow. A relaxation has settled once its forces are under 0.12 eV/Å and the next step promises under 0.03 eV, or once they are under 0.35 eV/Å and two steps have gained under 0.03 eV.", "check_against_measurements": {"summary": "This method failed its comparison with measurements on such contacts. Against published electron barriers of 28 contacts on ZnO and β-Ga₂O₃, it was 0.57 eV off (root mean square), and 0.28 eV too low on average. The difference between two contacts was 0.75 eV off, which is worse than the 0.25 eV of predicting none, as it makes barriers vary with the metal far more than measured ones do. Compounds and interface energies are unchecked. That comparison came before the search was made to favour stoichiometric faces, and a rerun of most of its cases was still worse than predicting none. The calculated gaps of ZnO and β-Ga₂O₃ are only 2.50 and 4.19 eV, against a measured 3.35 (as quoted in Allen's thesis, University of Canterbury, 2008) and 4.88 (as quoted by Mock et al., Physical Review B 96, 245205, 2017), so hole barriers are probably too low. So these values are this method's, and aren't known to be a real contact's.", "properties": {}}, "notes": ["every interface is clean and at 0 K; the search lets the outer 3 to 4 Å of each crystal mix, which for a reactive metal can take up most or all of the contact, as that may be only 11 Å thick", "the search is short and can miss the lowest arrangement, and the barriers have no image lowering or band bending", "the k-mesh is shifted to leave out the zone's centre, so states at a band's very edge aren't sampled; a negative barrier means that the Fermi level lies in the band, and its size is rough", "in choosing the cells, any more or less O than a stoichiometric face has was priced at whichever end of the semiconductor's range of chemical potentials favours it least"], "caution": "Some of these results are doubtful; see the notes after them.", "electron_barrier_eV": 0.04, "hole_barrier_eV": 4.14, "hse06_band_gap_eV": 4.19, "interface_energy_J_per_m2": -0.94, "interface_energy_with_no_reservoir_J_per_m2": 1.74, "values_are": "means over the cells", "cells_without_a_result": 0, "barrier_standard_error_eV": 0.27, "barrier_standard_error_is": "from the 0.27 eV by which such a contact's cells usually scatter", "chemical_potentials_against_the_elements_eV": {"Ga": -2.61, "O": -1.74, "Ti": -0.71, "Pd": -0.71, "Ge": -0.71}, "cells": [{"contact_face": "(10-10)", "contact_strains_percent": [2.5, -6.2], "area_angstrom2": 70.6, "formula": "Ga64Ge18O103Pd18Ti26", "electron_barrier_eV": 0.04, "hole_barrier_eV": 4.14, "interface_energy_J_per_m2": -0.94, "rough_electron_barriers_at_the_semiconductors_upper_and_lower_faces_from_the_field_in_its_middle_eV": [-0.03, 0.12], "k_mesh": [4, 4, 1], "largest_force_eV_per_angstrom": 0.103, "relaxation_settled": true, "thickest_mixed_layer_angstrom": 1.8, "contact_atoms": 62, "contact_atoms_over_3.6_angstrom_from_the_semiconductors": 34, "structure_from_the_learned_potential": {"lattice_angstrom": [[3.038, 5.808, 0.0], [-9.115, 5.808, 0.0], [-1.549, -0.723, 39.089]], "species": ["Pd", "Pd", "Pd", "Ge", "Ge", "Ge", "Ti", "Ti", "Ti", "Ti", "Ti", "Ti", "O", "O", "O", "O", "O", "Ga", "O", "Ti", "Ga", "O", "O", "Ga", "Ga", "Ga", "Ga", "O", "O", "O", "O", "O", "O", "O", "O", "Ga", "Ga", "Ga", "Ga", "O", "Ga", "Ga", "Ga", "Ga", "O", "O", "O", "O", "O", "O", "O", "O", "O", "O", "O", "O", "O", "O", "O", "Ga", "Ga", "Ga", "Ga", "Ga", "Ga", "Ga", "Ga", "O", "O", "O", "O", "O", "O", "O", "O", "Ga", "Ga", "Ga", "Ga", "Ga", "Ga", "Ga", "Ga", "O", "O", "O", "O", "O", "O", "O", "O", "O", "O", "O", "O", "O", "O", "O", "O", "Ga", "Ga", "Ga", "Ga", "Ga", "Ga", "Ga", "Ga", "O", "O", "O", "O", "O", "O", "O", "O", "Ga", "Ga", "Ga", "Ga", "Ga", "Ga", "Ga", "Ga", "O", "O", "O", "O", "O", "O", "O", "O", "O", "O", "O", "O", "O", "O", "O", "O", "Ga", "Ga", "Ga", "Ga", "Ga", "Ga", "Ga", "Ga", "O", "O", "O", "O", "O", "O", "O", "O", "Ga", "Ga", "Ga", "Ga", "Ga", "Ga", "O", "O", "Ga", "Ga", "O", "O", "O", "O", "O", "O", "O", "O", "O", "Ti", "O", "Ti", "Ti", "O", "O", "O", "Ti", "Ga", "Ti", "Ga", "Ti", "Ti", "Ge", "Ge", "Ge", "Pd", "Pd", "Pd", "Ti", "Ti", "Ti", "Pd", "Pd", "Pd", "Ge", "Ge", "Ge", "Pd", "Pd", "Pd", "Ge", "Ge", "Ge", "Ti", "Ti", "Ti", "Ti", "Ti", "Ti", "Ge", "Ge", "Ge", "Pd", "Pd", "Pd", "Ti", "Ti", "Ti", "Pd", "Pd", "Pd", "Ge", "Ge", "Ge"], "cartesian_positions_angstrom": [[-0.904, 0.947, -14.208], [-6.874, 4.896, -13.968], [-4.401, 3.197, -13.905], [0.874, 4.557, -13.859], [-2.331, 6.644, -13.746], [-5.164, 8.625, -13.628], [-7.592, 7.74, -13.321], [-1.455, 4.227, -12.865], [-4.66, 5.972, -12.85], [0.06, 6.779, -12.546], [-6.229, 10.81, -12.376], [-3.129, 8.866, -11.642], [-0.737, 5.355, -11.425], [-4.838, 4.627, -11.206], [-7.58, 7.195, -11.251], [-1.297, 0.785, -11.271], [-4.394, 7.204, -11.125], [-0.275, 2.538, -11.099], [-1.442, 7.779, -11.102], [-5.969, 8.498, -11.033], [-3.159, 3.402, -10.979], [-4.673, 10.063, -10.996], [1.812, 4.051, -10.92], [-7.588, 5.781, -9.964], [-1.457, 6.3, -9.982], [-4.538, 5.871, -9.834], [1.477, 5.463, -9.799], [-0.054, 2.85, -9.111], [-2.928, 5.781, -9.042], [-3.082, 2.968, -9.019], [-6.055, 8.577, -8.988], [-3.05, 8.68, -9.022], [-6.099, 5.88, -8.949], [-9.086, 5.863, -8.951], [-0.012, 5.976, -8.919], [1.488, 2.843, -7.987], [-1.545, 2.908, -7.954], [-4.612, 2.93, -7.926], [-4.527, 8.714, -7.914], [1.499, 4.507, -7.186], [-3.009, 5.727, -7.018], [-6.074, 11.528, -7.025], [-0.01, 5.738, -7.014], [-6.085, 5.735, -7.0], [-4.547, 4.548, -7.064], [-1.507, 4.496, -7.016], [-4.554, 10.313, -7.005], [-1.515, 1.349, -6.912], [-7.608, 7.143, -6.904], [-1.53, 7.157, -6.914], [-4.538, 7.128, -6.913], [-3.029, 5.955, -5.066], [0.01, 5.95, -5.079], [-6.079, 5.96, -5.063], [-0.018, 0.136, -5.082], [-3.038, 8.578, -4.931], [-3.038, 2.77, -4.931], [-6.076, 8.578, -4.931], [0.0, 2.77, -4.931], [-1.519, 7.369, -4.864], [-1.519, 1.561, -4.864], [-4.557, 7.369, -4.864], [-7.596, 7.369, -4.864], [-3.038, 4.38, -4.054], [0.0, 4.38, -4.054], [-6.076, 4.38, -4.054], [-6.076, 10.188, -4.054], [-1.519, 4.423, -3.02], [1.519, 4.423, -3.02], [-4.557, 4.423, -3.02], [-4.557, 10.231, -3.02], [-1.519, 7.234, -2.931], [-1.519, 1.426, -2.931], [-4.557, 7.234, -2.931], [-7.596, 7.234, -2.931], [0.0, 7.276, -1.897], [0.0, 1.469, -1.897], [-3.038, 7.276, -1.897], [-6.076, 7.276, -1.897], [-1.519, 4.288, -1.087], [1.519, 4.288, -1.087], [-4.557, 4.288, -1.087], [-4.557, 10.096, -1.087], [0.0, 3.079, -1.02], [-6.076, 8.886, -1.02], [-3.038, 3.079, -1.02], [-3.038, 8.886, -1.02], [0.0, 5.69, -0.913], [-6.076, 11.498, -0.913], [-3.038, 5.69, -0.913], [-6.076, 5.69, -0.913], [-1.519, 4.504, 0.913], [1.519, 4.504, 0.913], [-4.557, 4.504, 0.913], [-4.557, 10.312, 0.913], [-1.519, 7.116, 1.02], [-1.519, 1.308, 1.02], [-4.557, 7.116, 1.02], [-7.596, 7.116, 1.02], [0.0, 5.907, 1.087], [0.0, 0.099, 1.087], [-3.038, 5.907, 1.087], [-6.076, 5.907, 1.087], [-1.519, 2.918, 1.897], [1.519, 2.918, 1.897], [-4.557, 2.918, 1.897], [-4.557, 8.726, 1.897], [0.0, 2.961, 2.931], [-6.076, 8.769, 2.931], [-3.038, 2.961, 2.931], [-3.038, 8.769, 2.931], [0.0, 5.772, 3.02], [-6.076, 11.58, 3.02], [-3.038, 5.772, 3.02], [-6.076, 5.772, 3.02], [1.519, 5.814, 4.054], [-7.596, 5.814, 4.054], [-1.519, 5.814, 4.054], [-4.557, 5.814, 4.054], [0.0, 2.826, 4.864], [-6.076, 8.634, 4.864], [-3.038, 2.826, 4.864], [-3.038, 8.634, 4.864], [-7.596, 7.424, 4.931], [-4.557, 7.424, 4.931], [-1.519, 1.616, 4.931], [-1.519, 7.424, 4.931], [1.52, 4.238, 5.08], [-4.571, 10.042, 5.075], [-1.509, 4.231, 5.07], [-4.556, 4.232, 5.066], [-3.032, 8.863, 6.892], [-3.046, 3.039, 6.902], [-0.002, 3.034, 6.913], [-6.075, 8.856, 6.921], [-3.035, 5.653, 6.96], [-6.08, 5.641, 6.977], [-0.011, 5.655, 7.034], [-6.067, 11.443, 7.061], [1.509, 4.452, 7.036], [-1.529, 4.439, 7.035], [-4.55, 4.442, 7.044], [-4.543, 10.245, 7.052], [-6.109, 7.249, 7.81], [-2.997, 7.262, 7.8], [-0.028, 1.461, 7.881], [-0.018, 7.274, 7.882], [-4.547, 7.263, 8.808], [-1.543, 1.489, 8.935], [-7.599, 7.171, 8.94], [-1.543, 7.325, 8.944], [1.513, 4.276, 8.982], [-1.568, 4.397, 8.995], [-4.548, 4.342, 9.022], [-4.461, 10.165, 9.086], [-6.06, 10.131, 9.956], [-0.022, 4.456, 9.982], [-3.04, 4.396, 10.064], [-6.005, 4.385, 10.149], [-4.575, 7.294, 10.644], [-7.715, 7.573, 10.774], [-6.063, 8.484, 10.847], [-0.104, 2.833, 10.854], [-1.568, 1.509, 10.874], [-1.469, 7.221, 10.883], [-0.008, 6.025, 10.926], [2.854, 5.832, 11.024], [-3.046, 8.514, 11.066], [-3.013, 5.985, 11.109], [-3.087, 2.875, 11.145], [-5.515, 5.758, 11.3], [-4.591, 10.045, 12.562], [-7.696, 7.026, 12.556], [-1.475, 1.61, 12.848], [-5.75, 11.246, 12.892], [-1.387, 7.492, 12.989], [-4.141, 5.676, 12.997], [-3.109, 8.587, 13.133], [-4.797, 7.569, 13.294], [1.841, 4.169, 13.36], [-2.561, 4.69, 13.512], [-2.725, 2.645, 13.465], [-6.711, 8.074, 13.673], [-1.806, 6.226, 14.522], [-6.137, 4.993, 14.653], [1.442, 4.275, 15.19], [-4.517, 7.924, 15.349], [0.647, 6.73, 15.621], [-2.08, 8.711, 15.725], [-5.312, 10.716, 15.752], [-7.293, 7.206, 15.886], [-1.032, 3.01, 15.922], [-4.113, 5.282, 16.027], [-6.438, 4.396, 17.638], [-0.434, 0.582, 17.586], [-3.397, 2.47, 17.636], [-2.863, 7.285, 17.665], [-5.922, 9.242, 17.677], [0.151, 5.389, 17.705], [-5.316, 6.79, 17.652], [0.783, 2.947, 17.609], [-2.157, 4.808, 17.345], [-4.04, 5.115, 19.131], [-7.2, 7.153, 19.193], [-1.134, 3.325, 19.194], [-2.148, 8.763, 19.564], [-5.222, 10.762, 19.51], [0.87, 6.894, 19.567], [-4.581, 8.041, 20.035], [1.452, 4.196, 20.016], [-1.576, 6.049, 19.937], [-6.11, 5.128, 21.006], [-0.081, 1.284, 21.085], [-3.069, 3.232, 21.114], [-3.691, 5.892, 21.506], [-6.75, 7.769, 21.542], [-0.622, 4.01, 21.571], [-2.341, 7.916, 21.966], [-5.644, 9.958, 21.817], [0.232, 6.347, 21.938], [-4.915, 7.368, 23.383], [1.205, 3.462, 23.437], [-1.94, 5.414, 23.477], [-4.358, 4.407, 23.42], [-7.359, 6.402, 23.572], [-1.418, 2.471, 23.359], [-3.695, 9.75, 23.301], [2.43, 5.799, 23.348], [-0.786, 7.841, 23.978]]}, "structure_relaxed_in_r2scan": {"lattice_angstrom": [[3.038, 5.808, 0.0], [-9.115, 5.808, 0.0], [-1.503, -0.63, 39.077]], "species": ["Pd", "Pd", "Pd", "Ge", "Ge", "Ge", "Ti", "Ti", "Ti", "Ti", "Ti", "Ti", "O", "O", "O", "O", "O", "Ga", "O", "Ti", "Ga", "O", "O", "Ga", "Ga", "Ga", "Ga", "O", "O", "O", "O", "O", "O", "O", "O", "Ga", "Ga", "Ga", "Ga", "O", "Ga", "Ga", "Ga", "Ga", "O", "O", "O", "O", "O", "O", "O", "O", "O", "O", "O", "O", "O", "O", "O", "Ga", "Ga", "Ga", "Ga", "Ga", "Ga", "Ga", "Ga", "O", "O", "O", "O", "O", "O", "O", "O", "Ga", "Ga", "Ga", "Ga", "Ga", "Ga", "Ga", "Ga", "O", "O", "O", "O", "O", "O", "O", "O", "O", "O", "O", "O", "O", "O", "O", "O", "Ga", "Ga", "Ga", "Ga", "Ga", "Ga", "Ga", "Ga", "O", "O", "O", "O", "O", "O", "O", "O", "Ga", "Ga", "Ga", "Ga", "Ga", "Ga", "Ga", "Ga", "O", "O", "O", "O", "O", "O", "O", "O", "O", "O", "O", "O", "O", "O", "O", "O", "Ga", "Ga", "Ga", "Ga", "Ga", "Ga", "Ga", "Ga", "O", "O", "O", "O", "O", "O", "O", "O", "Ga", "Ga", "Ga", "Ga", "Ga", "Ga", "O", "O", "Ga", "Ga", "O", "O", "O", "O", "O", "O", "O", "O", "O", "Ti", "O", "Ti", "Ti", "O", "O", "O", "Ti", "Ga", "Ti", "Ga", "Ti", "Ti", "Ge", "Ge", "Ge", "Pd", "Pd", "Pd", "Ti", "Ti", "Ti", "Pd", "Pd", "Pd", "Ge", "Ge", "Ge", "Pd", "Pd", "Pd", "Ge", "Ge", "Ge", "Ti", "Ti", "Ti", "Ti", "Ti", "Ti", "Ge", "Ge", "Ge", "Pd", "Pd", "Pd", "Ti", "Ti", "Ti", "Pd", "Pd", "Pd", "Ge", "Ge", "Ge"], "cartesian_positions_angstrom": [[-0.942, 0.83, -14.158], [-6.837, 4.822, -13.978], [-4.422, 3.225, -13.87], [0.858, 4.437, -13.801], [-2.351, 6.647, -13.773], [-5.166, 8.521, -13.66], [-7.566, 7.623, -13.348], [-1.514, 4.287, -12.851], [-4.652, 5.917, -12.858], [-0.018, 6.81, -12.574], [-6.122, 10.686, -12.411], [-3.101, 8.892, -11.721], [-0.752, 5.396, -11.419], [-4.871, 4.652, -11.191], [-7.576, 7.188, -11.224], [-1.353, 0.884, -11.276], [-4.377, 7.224, -11.128], [-0.299, 2.555, -11.132], [-1.442, 7.811, -11.065], [-5.981, 8.481, -11.035], [-3.164, 3.428, -10.958], [-4.628, 10.035, -10.978], [1.865, 4.105, -10.906], [-7.584, 5.765, -9.959], [-1.469, 6.31, -9.972], [-4.538, 5.905, -9.842], [1.468, 5.539, -9.853], [-0.045, 2.855, -9.082], [-2.942, 5.811, -9.0], [-3.078, 2.982, -8.97], [-6.05, 8.585, -8.942], [-3.04, 8.683, -8.922], [-6.092, 5.879, -8.921], [-9.093, 5.856, -8.939], [-0.019, 5.956, -8.899], [1.49, 2.863, -7.982], [-1.531, 2.92, -7.949], [-4.595, 2.943, -7.881], [-4.534, 8.726, -7.885], [1.503, 4.499, -7.098], [-3.006, 5.73, -7.013], [-6.079, 11.535, -7.027], [-0.004, 5.729, -7.008], [-6.085, 5.74, -6.993], [-4.542, 4.553, -6.986], [-1.506, 4.496, -6.972], [-4.56, 10.326, -6.957], [-1.513, 1.354, -6.883], [-7.612, 7.151, -6.875], [-1.519, 7.151, -6.866], [-4.546, 7.133, -6.865], [-3.027, 5.964, -5.03], [0.014, 5.958, -5.043], [-6.084, 5.969, -5.026], [-0.017, 0.148, -5.047], [-3.038, 8.578, -4.931], [-3.038, 2.77, -4.931], [-6.076, 8.578, -4.931], [0.0, 2.77, -4.931], [-1.519, 7.369, -4.864], [-1.519, 1.561, -4.864], [-4.557, 7.369, -4.864], [-7.596, 7.369, -4.864], [-3.038, 4.38, -4.054], [0.0, 4.38, -4.054], [-6.076, 4.38, -4.054], [-6.076, 10.188, -4.054], [-1.519, 4.423, -3.02], [1.519, 4.423, -3.02], [-4.557, 4.423, -3.02], [-4.557, 10.231, -3.02], [-1.519, 7.234, -2.931], [-1.519, 1.426, -2.931], [-4.557, 7.234, -2.931], [-7.596, 7.234, -2.931], [0.0, 7.276, -1.897], [0.0, 1.469, -1.897], [-3.038, 7.276, -1.897], [-6.076, 7.276, -1.897], [-1.519, 4.288, -1.087], [1.519, 4.288, -1.087], [-4.557, 4.288, -1.087], [-4.557, 10.096, -1.087], [0.0, 3.079, -1.02], [-6.076, 8.886, -1.02], [-3.038, 3.079, -1.02], [-3.038, 8.886, -1.02], [0.0, 5.69, -0.913], [-6.076, 11.498, -0.913], [-3.038, 5.69, -0.913], [-6.076, 5.69, -0.913], [-1.519, 4.504, 0.913], [1.519, 4.504, 0.913], [-4.557, 4.504, 0.913], [-4.557, 10.312, 0.913], [-1.519, 7.116, 1.02], [-1.519, 1.308, 1.02], [-4.557, 7.116, 1.02], [-7.596, 7.116, 1.02], [0.0, 5.907, 1.087], [0.0, 0.099, 1.087], [-3.038, 5.907, 1.087], [-6.076, 5.907, 1.087], [-1.519, 2.918, 1.897], [1.519, 2.918, 1.897], [-4.557, 2.918, 1.897], [-4.557, 8.726, 1.897], [0.0, 2.961, 2.931], [-6.076, 8.769, 2.931], [-3.038, 2.961, 2.931], [-3.038, 8.769, 2.931], [0.0, 5.772, 3.02], [-6.076, 11.58, 3.02], [-3.038, 5.772, 3.02], [-6.076, 5.772, 3.02], [1.519, 5.814, 4.054], [-7.596, 5.814, 4.054], [-1.519, 5.814, 4.054], [-4.557, 5.814, 4.054], [0.0, 2.826, 4.864], [-6.076, 8.634, 4.864], [-3.038, 2.826, 4.864], [-3.038, 8.634, 4.864], [-7.596, 7.424, 4.931], [-4.557, 7.424, 4.931], [-1.519, 1.616, 4.931], [-1.519, 7.424, 4.931], [1.518, 4.229, 5.046], [-4.572, 10.035, 5.044], [-1.513, 4.223, 5.036], [-4.561, 4.224, 5.034], [-3.044, 8.862, 6.862], [-3.05, 3.043, 6.87], [-0.004, 3.035, 6.88], [-6.078, 8.853, 6.889], [-3.045, 5.66, 6.913], [-6.09, 5.654, 6.935], [-0.012, 5.666, 6.972], [-6.07, 11.455, 7.0], [1.508, 4.46, 7.03], [-1.531, 4.449, 7.028], [-4.56, 4.45, 7.041], [-4.55, 10.253, 7.059], [-6.117, 7.248, 7.82], [-3.012, 7.257, 7.796], [-0.037, 1.457, 7.878], [-0.023, 7.271, 7.878], [-4.555, 7.258, 8.797], [-1.549, 1.488, 8.906], [-7.612, 7.178, 8.914], [-1.553, 7.314, 8.903], [1.513, 4.304, 8.947], [-1.568, 4.41, 8.954], [-4.572, 4.365, 8.976], [-4.478, 10.168, 9.055], [-6.072, 10.124, 9.961], [-0.026, 4.452, 9.966], [-3.054, 4.412, 10.025], [-6.02, 4.368, 10.141], [-4.579, 7.285, 10.657], [-7.744, 7.521, 10.796], [-6.091, 8.453, 10.779], [-0.1, 2.825, 10.799], [-1.59, 1.538, 10.896], [-1.459, 7.235, 10.89], [-0.008, 6.023, 10.884], [2.882, 5.86, 10.982], [-3.043, 8.495, 11.009], [-2.999, 5.99, 11.073], [-3.112, 2.86, 11.012], [-5.493, 5.726, 11.281], [-4.555, 10.026, 12.433], [-7.714, 7.008, 12.571], [-1.524, 1.65, 12.81], [-5.738, 11.161, 12.872], [-1.38, 7.51, 12.98], [-4.127, 5.623, 13.003], [-3.093, 8.569, 13.12], [-4.793, 7.564, 13.227], [1.885, 4.159, 13.348], [-2.572, 4.665, 13.498], [-2.734, 2.631, 13.608], [-6.699, 7.972, 13.727], [-1.796, 6.218, 14.545], [-6.178, 5.043, 14.674], [1.448, 4.231, 15.171], [-4.492, 7.991, 15.326], [0.699, 6.655, 15.586], [-2.078, 8.738, 15.712], [-5.323, 10.724, 15.777], [-7.297, 7.262, 15.982], [-0.936, 2.898, 15.903], [-4.138, 5.333, 15.982], [-6.422, 4.392, 17.638], [-0.427, 0.588, 17.614], [-3.354, 2.499, 17.541], [-2.772, 7.226, 17.623], [-5.892, 9.221, 17.702], [0.118, 5.47, 17.73], [-5.266, 6.777, 17.654], [0.76, 3.016, 17.692], [-2.12, 4.764, 17.162], [-3.902, 5.035, 19.1], [-7.201, 7.151, 19.164], [-1.236, 3.466, 19.195], [-2.126, 8.743, 19.53], [-5.215, 10.756, 19.507], [0.886, 6.96, 19.564], [-4.543, 7.997, 20.01], [1.429, 4.197, 20.007], [-1.552, 6.084, 19.956], [-6.075, 5.128, 20.952], [-0.08, 1.292, 21.091], [-3.088, 3.214, 21.158], [-3.675, 5.866, 21.517], [-6.723, 7.799, 21.495], [-0.634, 3.998, 21.584], [-2.343, 7.919, 21.969], [-5.637, 9.985, 21.807], [0.259, 6.333, 21.932], [-4.898, 7.397, 23.375], [1.199, 3.46, 23.425], [-1.904, 5.401, 23.48], [-4.29, 4.357, 23.476], [-7.345, 6.401, 23.469], [-1.438, 2.476, 23.398], [-3.649, 9.771, 23.232], [2.423, 5.78, 23.374], [-0.798, 7.794, 24.011]]}}], "notes_on_the_results": {"notes": ["in cell 1 one or more of the contact's atoms have at least four O neighbours, as in their oxide, which the mixed layer's thickness can miss; the barrier is that of this reacted interface", "in cell 1 the two interfaces together hold much more O than the semiconductor's formula gives, as the search could add and remove atoms; a real contact with less O to draw on could have another barrier", "at electron barriers under 0.31 eV the Fermi level is inside r²SCAN's own conduction band, whose electrons may hold the barrier up", "in its cell the two crystals have mixed, so the interface isn't abrupt: the barrier there is that of the mixed layer found, and not of the contact's own crystal and face, and the interface energy includes the heat of that reaction, as far as this thin cell and short search let it go", "the search could add or remove atoms at the chemical potentials given, as if from a reservoir, and the interface energy includes what that gained; had the two crystals been their only source, with pure elements left over, the same cells would give 1.74 J/m², or less if those elements reacted in turn", "the valence edge is the highest level on the k-mesh, without spin–orbit coupling, so the gap and the hole barrier may be a little over this method's converged values"]}, "run_times": ["structure search with the learned potential PET-MAD (229 atoms): 1,405 s on 16 vCPUs (AMD EPYC).", "r²SCAN relaxation (229 atoms): 390 s on 16 vCPUs (Intel Xeon).", "r²SCAN single point (229 atoms): 678 s on 60 vCPUs (AMD EPYC)."]}